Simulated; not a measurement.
{"formula": "PbHoInBr6", "space_group": "P-31c", "property": "electric field gradients and quadrupole couplings", "method": {"name": "r²SCAN+rVV10", "program": "our DFT code", "known_error": "In our tests on 74 crystals, 83 quadrupole couplings of various elements lay typically 10% from the measured ones, and within 25% four times in five, though small ones can be far off."}, "notes": ["The gradients are for atoms at rest. Vzz is the tensor's principal value of largest size. A coupling is the size of eQVzz/h, for the isotope's tabulated quadrupole moment Q (Stone, IAEA, INDC(NDS)-0833, 2021).", "Spin–orbit coupling is left out, which can move the gradients at and beside Pb and In. In our tests it moved some heavy elements' by next to nothing, and Bi's in Bi₂Se₃ by over half.", "We haven't compared a gradient at Pb with measurement, so the known error doesn't cover it.", "Any hyperfine field from the 4f moments of Ho is left out.", "The remaining notes are on the crystal's structure and ground state.", "Ho is calculated as trivalent, with its 4f electrons held in the core, so their moment and levels are left out. Its PAW file is pslibrary's, regenerated with an added f projector that was set by agreement with VASP.", "The gap in r²SCAN+rVV10 is usually too narrow, but the 4f levels that are left out, above all Pr's and Tb's, can really lie inside a wide gap, and make the real one narrower still.", "With spin–orbit coupling a gap in r²SCAN+rVV10 is usually too narrow, so it needn't be nearer the real one than the gap without.", "The ground state's values with spin–orbit coupling are our DFT code's without it, plus the changes that VASP finds in r²SCAN, since our DFT code can't add it with our PAW files that hold 4f electrons in the core."], "caution": "The crystal's structure or ground state is in some doubt; see the notes after the results.", "structure": {"cell": {"a": 7.524, "c": 13.342}, "sites": [["Pb", "2c", "1/3", "2/3", 0.25], ["Ho", "2d", "2/3", "1/3", 0.25], ["In", "2b", 0, 0, 0], ["Br", "12i", 0.024, 0.3772, 0.6281]], "relaxed_in": "r²SCAN+rVV10", "starting_structure": "a calculated one from the Alexandria database"}, "values": {"sites": {"Pb": {"Vzz_1e21_V_per_m2": 3.43, "asymmetry": 0.0}, "Ho": {"Vzz_1e21_V_per_m2": null}, "In": {"Vzz_1e21_V_per_m2": 0.72, "asymmetry": 0.0, "isotope": "115In", "quadrupole_coupling_size_MHz": 13.4, "highest_NQR_line_MHz": 2.24}, "Br": {"Vzz_1e21_V_per_m2": -12.0, "asymmetry": 0.24, "Vzz_axis": "at 82° to its shortest bond (to Ho)", "isotope": "79Br", "quadrupole_coupling_size_MHz": 89.3, "highest_NQR_line_MHz": 45.1}}}, "ground_state": {"method": "r²SCAN+rVV10", "program": "our DFT code", "energy_above_hull_meV_per_atom": 33, "magnetic_order_without_4f_moments": "none"}, "notes_on_the_results": {"notes": ["In 10²¹ V/m², Vzz comes out as −0.43 (asymmetry 0.00) at Ho. That isn't given as a value, since the 4f electrons are frozen as a round shell, which leaves out their own gradient.", "By Löwdin's projections, Br's p orbital along the axis of Vzz holds 1.89 electrons, and the two across it 1.75 each on average. These counts move charge from anions to cations, so they compare only between sites with like neighbours, and to about 0.03 electron. In our tests an imbalance of under 0.2 electron followed the gradient poorly.", "The remaining notes are on the crystal's structure and ground state.", "The ground state's band edges weren't searched for again with spin–orbit coupling, so its gap with that may be too wide."]}, "run_times": {"this_property": ["Our DFT code, r²SCAN+rVV10 single point with electric field gradients (18 atoms, 75 k-points): 14 s on 16 vCPUs (Intel Xeon).", "Our DFT code, r²SCAN+rVV10 single point (18 atoms, 75 k-points): 19 s on 16 vCPUs (Intel Xeon).", "Together these used 8.8 vCPU-minutes."]}}